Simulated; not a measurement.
{"material": "amorphous SiO₂/largely crystalline HfO₂ with an oxide layer of Eu, at 3.6×10¹⁴ cations/cm²", "family": "thinner and thicker dipole layers between amorphous silica and largely crystalline hafnia", "design": {"dopant": "Eu", "codopant": null, "share": 50, "cations": 4}, "added_cations_1e14_per_cm2": {"Eu": 3.63}, "method": "Learned potentials made this structure. NEP89 quenched the two films, and PET-MAD relaxed them, and then, with every mass set to 25 u, melted the middle of the stack at 5000 K, held it at 3200 K for 4.5 ps, cooled it to 1400 K in 9 ps and then to 100 K, and relaxed it. r²SCAN in VASP at 420 eV (PAW, Γ point, dipole correction) then relaxed it for up to 12 steps, towards 0.12 eV/Å. Atoms tagged 0 stayed where the potentials put them, and those tagged 2 moved as one body. A threshold shift is the vacuum step of a blank, which is the same stack with a layer of HfO₂, less this stack's. The learned potential is poor for open 4f shells, so it melted Y in place of Eu, and only the DFT relaxation tells the two apart. There Eu is trivalent, with its 4f electrons held in the core, so their levels are left out of the gap. Our DFT code has no PAW file of Eu, Gd or Yb with 4f in the core, so VASP calculated these cells. The undoped ones are our DFT code's. The blank's layer has as many cations as this one. What HSE06 adds to the blank is taken from a blank with eight. No cell was tested for whether bonds still join the silica to the hafnia.", "check_against_measurements": "At this dose the method failed its check. With La, Al and Y, mean shifts from the blank were 0.165 V off, where predicting no shift gives 0.166, though the three came out in the measured order. From the stack with no layer, which wasn't the check's zero, they were 0.05 V off. The measured values were interpolated or scaled from other doses, and the other elements and quantities are unchecked at this one. No measured shift was compared for Eu.", "limits": "There is no silicon channel, gate metal or fixed charge, and the layer was put at the interface by hand. The potentials have no explicit long-range electrostatics. PET-MAD's energies favour large dipoles more than r²SCAN's do, so it probably exaggerates differences between layers. The slab's free faces can set its gap. The melt's height is fixed by an assumed volume for each oxide, which the added thickness mostly repeats.", "note": "This is one small glass. Its step scatters from glass to glass by 0.6 to 1.2 V, depending on the layer, so only the mean of many is a prediction. A state's shares are of its weight inside VASP's PAW spheres, and another division would give other shares.", "zero_of_the_shifts": "The blank only adds HfO₂ to HfO₂, which should shift nothing, yet its vacuum step lies 0.21 ± 0.05 V from that of the stack with no layer, for an unknown cause. So the zero of these shifts is unsure by about that much, and those from the blank were mostly more negative than the measured ones.", "threshold_shift_of_all_cells_V": {"mean": -0.26, "standard_error": 0.078, "cells": 127, "mean_from_the_stack_with_no_layer": -0.049}, "r2SCAN": {"vacuum_step_hafnia_less_silica_eV": -2.165, "slab_gap_eV": 3.679, "highest_filled_state_shares": {"Si": 0.01, "O": 0.93, "Hf": 0.01, "Eu": 0.05}, "lowest_empty_state_shares": {"Si": 0.0, "O": 0.14, "Hf": 0.86, "Eu": 0.0}, "threshold_shift_V": 0.818, "largest_force_left_eV_per_angstrom": 0.158, "dopants": {"Eu": {"effective_coordination_number": 4.88, "oxygen_bond_angstrom": 2.267, "share_of_its_oxygens_on_Si": 0.53, "share_of_its_oxygens_on_Hf": 0.47}}, "Si_O_Si_bridges": 42, "oxygens_on_one_Si": 12, "O_O_bonds": 0}, "structure_from_the_learned_potentials": {"cell_angstrom": [10.5, 10.5, 28.0], "elements": "Si O Si O O Si Si O Si O O O O Si O Si O O O O Si O Si O O Si Si Si O O O O Si O O Si O O O Si O O O Si O Si O O O O O O O Si Si O O O O O O O Si Si Si O Si O O Si O O Hf Hf Hf Hf Hf O O O Hf Hf O Hf Hf O O O O O O Hf O O O O O O Hf Hf O Hf O O O O O O Hf O O O Hf O Hf O Hf Hf O O O O O Hf O Hf O O O O O Hf Hf O Hf Hf O O O O O O O O Eu O Eu O O Eu O O Eu O", "tags": "1111001010010000000001011110000101010010101000101011001100011111111100112221222221112211211212121111121211121212221211212212121212211221211121221111111111", "positions_angstrom": [[7.268, 4.806, 9.207], [4.934, 2.768, 12.244], [1.316, 0.781, 12.045], [1.094, 9.905, 12.855], [0.617, 8.298, 5.832], [5.634, 7.336, 8.512], [5.836, 4.151, 11.834], [6.863, 6.361, 8.962], [6.928, 10.168, 11.486], [8.092, 10.269, 7.908], [0.619, 5.64, 5.967], [4.75, 7.868, 9.735], [3.835, 1.949, 5.341], [0.667, 4.243, 6.797], [4.625, 6.351, 7.686], [8.202, 0.136, 6.313], [4.425, 3.103, 7.583], [7.179, 9.641, 5.501], [0.771, 4.534, 8.396], [8.822, 2.155, 8.542], [4.677, 1.736, 8.421], [6.19, 4.088, 10.234], [8.435, 2.931, 7.175], [3.463, 7.736, 11.97], [7.394, 3.784, 15.335], [0.389, 3.609, 13.243], [4.339, 1.482, 11.42], [1.352, 7.004, 6.427], [7.817, 1.752, 6.19], [5.42, 7.312, 5.34], [9.778, 3.491, 6.475], [10.131, 9.011, 10.223], [3.579, 0.453, 5.984], [0.25, 4.29, 11.775], [2.006, 3.444, 6.365], [3.282, 7.613, 10.383], [9.753, 10.49, 5.833], [1.272, 7.04, 8.061], [5.382, 0.23, 11.573], [5.799, 8.831, 5.906], [2.3, 8.833, 9.882], [2.869, 7.014, 5.879], [3.01, 0.978, 12.237], [7.788, 0.97, 8.956], [6.238, 1.427, 8.745], [0.658, 9.84, 6.329], [8.666, 4.664, 10.016], [2.009, 0.063, 5.775], [0.135, 6.312, 10.234], [0.725, 9.852, 7.938], [7.838, 0.654, 10.542], [7.632, 10.234, 13.001], [3.978, 0.544, 7.562], [3.627, 3.347, 6.187], [6.845, 9.807, 14.412], [1.098, 0.62, 10.432], [5.976, 8.555, 7.499], [4.214, 4.76, 5.588], [7.401, 4.099, 7.698], [1.594, 4.034, 14.269], [5.464, 9.044, 14.052], [3.987, 1.832, 9.897], [9.693, 5.324, 11.091], [1.272, 5.908, 9.183], [7.954, 4.636, 13.969], [7.116, 3.772, 12.829], [0.921, 9.675, 9.575], [8.971, 6.239, 12.177], [4.566, 9.791, 5.423], [4.319, 6.324, 6.083], [0.613, 2.028, 12.832], [2.696, 6.125, 9.938], [6.821, 4.38, 21.128], [9.408, 2.627, 22.227], [4.158, 9.63, 22.22], [2.688, 4.16, 15.924], [9.41, 9.627, 22.224], [8.261, 0.881, 22.652], [5.412, 6.128, 20.644], [2.69, 6.129, 20.839], [1.574, 4.38, 21.131], [5.304, 6.19, 18.327], [4.029, 7.778, 18.677], [0.163, 2.803, 18.448], [9.407, 6.126, 22.226], [5.452, 4.383, 22.603], [9.607, 7.541, 17.894], [1.35, 4.337, 19.097], [0.201, 7.882, 22.593], [1.271, 9.389, 16.825], [6.159, 2.598, 16.992], [1.574, 7.88, 21.123], [3.027, 7.739, 14.774], [8.26, 4.38, 22.655], [3.908, 1.018, 18.631], [0.201, 4.376, 22.601], [7.154, 6.105, 17.182], [0.949, 0.867, 18.794], [2.934, 7.826, 16.715], [5.532, 2.776, 14.99], [1.418, 2.826, 16.896], [6.823, 7.875, 21.125], [4.702, 6.75, 16.5], [2.687, 2.632, 20.843], [6.517, 0.946, 18.984], [4.1, 4.379, 17.988], [7.329, 6.069, 14.264], [0.163, 2.622, 20.645], [4.973, 2.715, 18.644], [7.942, 6.126, 20.833], [6.608, 7.891, 18.954], [5.408, 2.638, 20.643], [6.824, 0.88, 21.125], [2.687, 9.631, 20.832], [0.139, 9.393, 18.421], [5.45, 0.882, 22.592], [7.433, 0.822, 17.202], [4.973, 9.584, 18.553], [8.261, 7.873, 22.652], [9.6, 4.668, 17.942], [7.936, 2.632, 20.838], [3.011, 7.884, 22.65], [8.845, 9.974, 17.724], [4.158, 2.632, 22.229], [1.391, 7.847, 19.018], [1.572, 0.88, 21.125], [8.826, 2.298, 17.633], [3.011, 0.878, 22.651], [1.831, 5.929, 16.866], [0.16, 9.631, 20.639], [5.452, 7.88, 22.596], [7.79, 8.082, 17.17], [7.768, 4.179, 17.324], [3.01, 4.383, 22.66], [4.159, 6.13, 22.229], [0.516, 6.083, 18.428], [5.41, 9.626, 20.636], [6.362, 9.594, 17.145], [9.497, 4.065, 13.998], [6.566, 4.287, 18.977], [0.166, 6.125, 20.646], [4.517, 4.485, 14.963], [0.201, 0.875, 22.599], [7.934, 9.627, 20.843], [3.228, 9.26, 13.304], [3.832, 9.634, 16.846], [2.463, 0.799, 16.977], [6.646, 0.818, 15.148], [5.15, 5.468, 12.329], [9.177, 8.368, 11.933], [7.869, 8.854, 15.257], [3.757, 2.215, 15.749], [5.185, 6.624, 14.16], [7.215, 8.666, 11.088]]}, "structure_after_r2SCAN": {"cell_angstrom": [10.5, 10.5, 28.0], "elements": "Si O Si O O Si Si O Si O O O O Si O Si O O O O Si O Si O O Si Si Si O O O O Si O O Si O O O Si O O O Si O Si O O O O O O O Si Si O O O O O O O Si Si Si O Si O O Si O O Hf Hf Hf Hf Hf O O O Hf Hf O Hf Hf O O O O O O Hf O O O O O O Hf Hf O Hf O O O O O O Hf O O O Hf O Hf O Hf Hf O O O O O Hf O Hf O O O O O Hf Hf O Hf Hf O O O O O O O O Eu O Eu O O Eu O O Eu O", "tags": "1111001010010000000001011110000101010010101000101011001100011111111100112221222221112211211212121111121211121212221211212212121212211221211121221111111111", "positions_angstrom": [[7.203, 4.792, 9.156], [5.008, 2.496, 12.23], [1.194, 0.721, 11.991], [0.906, 9.838, 12.78], [0.617, 8.298, 5.832], [5.634, 7.336, 8.512], [5.758, 3.952, 11.598], [6.863, 6.361, 8.962], [6.826, 9.997, 11.293], [8.092, 10.269, 7.908], [0.619, 5.64, 5.967], [4.709, 7.851, 9.72], [3.835, 1.949, 5.341], [0.667, 4.243, 6.797], [4.625, 6.351, 7.686], [8.202, 0.136, 6.313], [4.425, 3.103, 7.583], [7.179, 9.641, 5.501], [0.771, 4.534, 8.396], [8.822, 2.155, 8.542], [4.677, 1.736, 8.421], [6.056, 3.962, 10.004], [8.435, 2.931, 7.175], [3.459, 7.599, 11.983], [6.974, 3.491, 14.926], [0.167, 3.5, 13.165], [4.256, 1.292, 11.358], [1.352, 7.004, 6.427], [7.817, 1.752, 6.19], [5.42, 7.312, 5.34], [9.778, 3.491, 6.475], [10.093, 8.949, 10.133], [3.579, 0.453, 5.984], [0.085, 4.137, 11.685], [2.006, 3.444, 6.365], [3.262, 7.56, 10.385], [9.753, 10.49, 5.833], [1.272, 7.04, 8.061], [5.263, 0.016, 11.403], [5.799, 8.831, 5.906], [2.272, 8.805, 9.951], [2.869, 7.014, 5.879], [2.905, 0.899, 12.203], [7.788, 0.97, 8.956], [6.238, 1.427, 8.745], [0.658, 9.84, 6.329], [8.569, 4.636, 9.987], [2.009, 0.063, 5.775], [0.075, 6.262, 10.248], [0.725, 9.852, 7.938], [7.785, 0.586, 10.528], [7.446, 9.978, 12.842], [3.978, 0.544, 7.562], [3.627, 3.347, 6.187], [6.596, 9.532, 14.186], [1.031, 0.586, 10.384], [5.976, 8.555, 7.499], [4.214, 4.76, 5.588], [7.401, 4.099, 7.698], [1.381, 3.975, 14.118], [5.244, 8.73, 13.879], [3.937, 1.803, 9.881], [9.598, 5.256, 11.056], [1.226, 5.905, 9.187], [7.725, 4.489, 13.736], [7.184, 3.796, 12.361], [0.898, 9.63, 9.55], [8.922, 6.139, 12.2], [4.566, 9.791, 5.423], [4.319, 6.324, 6.083], [0.443, 1.911, 12.805], [2.647, 6.093, 9.949], [6.228, 4.028, 20.717], [8.815, 2.275, 21.815], [3.565, 9.277, 21.808], [2.427, 4.008, 15.779], [8.817, 9.275, 21.813], [7.668, 0.528, 22.241], [4.819, 5.776, 20.232], [2.097, 5.777, 20.428], [0.981, 4.028, 20.719], [4.767, 5.831, 17.984], [3.505, 7.475, 18.26], [-0.344, 2.487, 18.017], [8.814, 5.774, 21.815], [4.859, 4.031, 22.192], [9.058, 7.209, 17.577], [0.778, 4.01, 18.724], [-0.392, 7.53, 22.181], [0.712, 9.016, 16.45], [5.741, 2.286, 16.643], [0.981, 7.528, 20.712], [2.493, 7.377, 14.508], [7.667, 4.028, 22.243], [3.376, 0.629, 18.213], [-0.392, 4.023, 22.189], [6.538, 5.776, 16.827], [0.403, 0.532, 18.386], [2.314, 7.475, 16.436], [5.106, 2.457, 14.638], [0.974, 2.596, 16.55], [6.23, 7.523, 20.713], [3.907, 6.114, 16.209], [2.094, 2.28, 20.432], [5.952, 0.599, 18.594], [3.545, 3.97, 17.704], [7.016, 5.878, 14.092], [-0.43, 2.27, 20.233], [4.476, 2.299, 18.228], [7.349, 5.774, 20.421], [6.045, 7.542, 18.58], [4.815, 2.286, 20.232], [6.231, 0.528, 20.714], [2.094, 9.278, 20.42], [-0.398, 9.058, 18.059], [4.857, 0.529, 22.18], [6.971, 0.478, 16.872], [4.437, 9.26, 18.115], [7.668, 7.521, 22.241], [9.042, 4.326, 17.57], [7.344, 2.28, 20.427], [2.418, 7.532, 22.238], [8.278, 9.623, 17.546], [3.565, 2.279, 21.818], [0.847, 7.504, 18.631], [0.979, 0.528, 20.714], [8.334, 1.96, 17.215], [2.418, 0.526, 22.239], [1.252, 5.633, 16.59], [-0.433, 9.279, 20.228], [4.859, 7.528, 22.184], [7.281, 7.732, 16.85], [7.232, 3.844, 16.93], [2.417, 4.031, 22.249], [3.566, 5.778, 21.817], [-0.08, 5.738, 18.075], [4.817, 9.274, 20.225], [5.857, 9.24, 16.755], [9.269, 3.92, 13.938], [6.014, 3.947, 18.592], [-0.426, 5.773, 20.234], [4.185, 4.15, 14.641], [-0.392, 0.523, 22.187], [7.341, 9.275, 20.431], [2.999, 9.112, 13.387], [3.318, 9.264, 16.358], [1.902, 0.494, 16.508], [6.286, 0.535, 14.859], [4.85, 5.135, 12.058], [9.148, 8.288, 11.875], [7.642, 8.66, 15.07], [3.391, 1.931, 15.498], [4.751, 6.334, 13.836], [7.186, 8.538, 10.826]]}, "run_times": ["melt and quench of 2 cells with the learned potential PET-MAD, 64 runs (154 atoms): 1,886 to 5,614 s each on 4 vCPUs (AMD EPYC, Intel Xeon).", "r²SCAN relaxation in VASP, 127 runs (154 atoms): 874 to 3,984 s each on 16 vCPUs (AMD EPYC, Intel Xeon).", "HSE06 single point in VASP, 4 runs (154 atoms): 1,485 to 1,872 s each on 16 vCPUs (AMD EPYC, Intel Xeon)."]}